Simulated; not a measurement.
{"material": "amorphous SiO₂/largely crystalline HfO₂ with an oxide layer of 75% Ba and 25% Ca", "family": "dipole layers between amorphous silica and largely crystalline hafnia", "design": {"dopant": "Ca", "codopant": "Ba", "share": 75}, "added_cations_1e14_per_cm2": {"Ba": 5.44, "Ca": 1.81}, "method": "Learned potentials made this structure. NEP89 quenched the two films, and PET-MAD relaxed them, and then, with every mass set to 25 u, melted the middle of the stack at 5000 K, held it at 3200 K for 4.5 ps, cooled it to 1400 K in 9 ps and then to 100 K, and relaxed it. r²SCAN at 500 eV (PAW, Γ point, dipole correction) then relaxed it for up to 12 steps, towards 0.12 eV/Å. Atoms tagged 0 stayed where the potentials put them, and those tagged 2 moved as one body. The undoped stacks' and crystalline oxides' values were calculated beforehand in the DFT code, with the same PAW files. A threshold shift is the vacuum step of a blank, which is the same stack with a layer of HfO₂, less this stack's.", "check_against_measurements": "This method missed its check: for six elements, differences between mean shifts were 0.32 V off, where 0.25 was allowed and predicting no change gives 0.44. That supports a large change's direction, and not its size. The other quantities are unchecked. No measured shift was compared for Ba. No measured shift was compared for Ca.", "limits": "There is no silicon channel, gate metal or fixed charge, and the layer was put at the interface by hand. The potentials have no explicit long-range electrostatics. PET-MAD's energies favour large dipoles more than r²SCAN's do, so it probably exaggerates differences between layers. The slab's free faces can set its gap. The melt's height is fixed by an assumed volume for each oxide, which the added thickness mostly repeats.", "note": "This is one small glass. Its step scatters from glass to glass by 0.6 to 1.2 V, depending on the layer, so only the mean of many is a prediction. A state's shares are as the DFT code divides it among the atoms, and another division would give other shares.", "zero_of_the_shifts": "The blank only adds HfO₂ to HfO₂, which should shift nothing, yet its vacuum step lies 0.26 ± 0.05 V from that of the stack with no layer, for an unknown cause. So the zero of these shifts is unsure by about that much, and those from the blank were mostly more negative than the measured ones.", "threshold_shift_of_all_cells_V": {"mean": -1.33, "standard_error": 0.085, "cells": 128, "mean_from_the_stack_with_no_layer": -1.065}, "r2SCAN": {"vacuum_step_hafnia_less_silica_eV": -0.124, "slab_gap_eV": 3.621, "highest_filled_state_shares": {"O": 0.95, "Si": 0.0, "Hf": 0.03, "Ca": 0.0, "Ba": 0.02}, "lowest_empty_state_shares": {"O": 0.59, "Si": 0.07, "Hf": 0.11, "Ca": 0.02, "Ba": 0.2}, "threshold_shift_V": -0.76, "largest_force_left_eV_per_angstrom": 0.103, "dopants": {"Ba": {"effective_coordination_number": 5.37, "oxygen_bond_angstrom": 2.691, "share_of_its_oxygens_on_Si": 0.42, "share_of_its_oxygens_on_Hf": 0.65}, "Ca": {"effective_coordination_number": 4.79, "oxygen_bond_angstrom": 2.318, "share_of_its_oxygens_on_Si": 0.3, "share_of_its_oxygens_on_Hf": 0.7}}, "Si_O_Si_bridges": 45, "oxygens_on_one_Si": 7, "O_O_bonds": 0}, "structure_from_the_learned_potentials": {"cell_angstrom": [10.5, 10.5, 29.0], "elements": "O Si O O O O Si O O O Si O O Si O O Si Si Si O O Si O O O Si Si O Si O O O Si O O Si Si O O Si O Si O Si O O O O Si Si O O Si O O Si O O Si O O O O O O O Si O O O Si O O O Hf O O O O O Hf O O Hf O O Hf O O O Hf O O O Hf O O O Hf O Hf O O O O O O O O O O O Hf O O Hf Hf Hf O O Hf O O Hf Hf Hf Hf Hf Hf Hf O O O Hf Hf Hf O O O O O O Hf O Ca Ca O Ba O O Ba Ba O O Ba O O Ba Ba O", "tags": "0100100010110011011101001011001101001001100010000001001000010111011011111122122211121122122121122121112221121222221121222221212221111111211112121111111111111111", "positions_angstrom": [[7.891, 5.193, 6.183], [9.378, 1.717, 10.64], [6.822, 0.282, 7.913], [1.609, 0.13, 7.863], [1.964, 1.642, 10.057], [0.536, 1.276, 5.742], [8.693, 3.921, 6.847], [8.406, 7.182, 7.884], [4.631, 8.747, 11.614], [0.491, 7.145, 7.776], [8.857, 4.595, 9.953], [7.893, 1.75, 9.707], [2.058, 3.404, 5.233], [9.74, 7.282, 8.823], [9.558, 6.096, 9.99], [6.799, 8.898, 9.965], [4.563, 2.6, 8.121], [3.476, 1.285, 13.742], [3.168, 5.3, 11.51], [7.332, 4.729, 10.606], [5.439, 8.671, 7.616], [0.535, 9.337, 10.974], [3.94, 5.146, 5.094], [1.858, 6.798, 5.504], [2.901, 5.748, 9.972], [4.308, 0.776, 5.793], [6.056, 5.724, 10.81], [2.176, 9.615, 10.772], [6.03, 9.64, 8.766], [7.02, 7.79, 5.71], [7.076, 9.496, 12.53], [3.556, 1.49, 12.041], [7.302, 1.797, 8.179], [10.222, 8.537, 9.763], [4.41, 7.724, 5.348], [0.564, 7.515, 6.18], [6.313, 8.563, 11.533], [9.622, 7.086, 5.552], [4.414, 2.258, 5.044], [3.038, 2.452, 10.87], [10.256, 0.232, 11.2], [1.221, 1.483, 8.666], [6.127, 2.892, 8.219], [3.434, 6.524, 5.83], [4.813, 5.09, 11.679], [3.928, 3.719, 7.167], [5.436, 10.142, 5.436], [4.317, 1.161, 7.384], [8.194, 6.815, 6.304], [3.628, 3.622, 5.578], [8.135, 2.38, 6.895], [2.425, 6.166, 12.648], [0.884, 2.815, 6.162], [3.536, 6.479, 7.44], [10.181, 1.54, 9.12], [1.424, 10.497, 6.241], [8.848, 4.271, 8.408], [2.868, 0.084, 5.505], [5.616, 8.594, 5.999], [9.715, 3.506, 10.755], [0.703, 9.109, 5.923], [6.641, 6.968, 11.679], [2.521, 3.804, 11.603], [4.741, 10.336, 9.623], [10.112, 3.799, 6.074], [4.16, 2.764, 9.713], [3.866, 6.598, 8.981], [1.507, 2.741, 7.678], [5.403, 6.188, 9.391], [0.566, 8.462, 12.355], [3.694, 9.283, 10.361], [3.527, 8.117, 9.295], [4.766, 3.546, 18.428], [6.608, 8.637, 19.571], [10.153, 0.645, 22.426], [8.405, 10.029, 22.14], [10.289, 0.458, 20.341], [6.653, 9.707, 23.951], [8.404, 7.305, 21.947], [8.4, 2.056, 21.94], [6.638, 4.806, 18.514], [5.361, 0.749, 18.056], [1.084, 8.349, 15.116], [4.902, 8.56, 23.528], [8.354, 5.909, 18.294], [10.027, 3.054, 19.79], [1.401, 8.561, 23.532], [1.401, 4.783, 22.142], [5.43, 8.486, 17.005], [4.902, 10.03, 22.137], [8.402, 3.306, 23.526], [3.895, 7.42, 14.708], [8.403, 4.78, 22.14], [3.29, 8.561, 19.559], [8.296, 7.298, 19.682], [3.153, 2.014, 23.896], [3.157, 7.265, 23.904], [7.813, 3.258, 17.935], [6.652, 5.894, 22.431], [3.172, 1.174, 20.188], [10.037, 10.198, 18.564], [0.885, 1.023, 17.968], [4.9, 4.782, 22.141], [6.649, 7.266, 23.899], [6.651, 2.014, 23.894], [10.161, 6.727, 20.281], [1.479, 6.098, 18.197], [4.898, 7.307, 21.944], [3.15, 5.996, 20.276], [4.9, 2.056, 21.94], [10.148, 2.013, 23.899], [1.402, 10.031, 22.139], [3.152, 0.645, 22.425], [1.399, 7.309, 21.95], [5.039, 1.37, 14.094], [8.178, 2.249, 19.771], [8.404, 8.559, 23.53], [3.191, 4.935, 18.407], [3.151, 9.707, 23.952], [1.398, 2.058, 21.942], [4.901, 3.306, 23.526], [10.154, 9.706, 23.955], [10.149, 7.264, 23.908], [1.557, 7.358, 19.757], [10.152, 5.896, 22.434], [1.26, 2.007, 19.773], [1.4, 3.309, 23.528], [6.654, 0.643, 22.424], [3.151, 5.897, 22.433], [6.868, 9.833, 17.643], [0.887, 8.697, 18.385], [2.014, 3.396, 18.629], [6.642, 0.886, 20.385], [4.957, 6.658, 16.272], [4.966, 7.595, 19.88], [5.049, 1.946, 19.739], [6.651, 4.455, 23.954], [6.65, 6.118, 20.279], [8.731, 8.627, 18.094], [6.584, 3.433, 20.119], [3.441, 5.279, 16.446], [10.151, 4.454, 23.956], [2.411, 8.335, 13.763], [3.15, 4.455, 23.956], [0.097, 7.176, 16.709], [2.328, 4.619, 14.649], [7.51, 10.491, 15.945], [10.174, 3.951, 17.31], [8.329, 0.722, 18.427], [2.88, 10.256, 13.932], [6.059, 2.431, 16.085], [9.106, 10.353, 13.824], [2.597, 2.409, 14.461], [6.326, 5.248, 16.385], [10.133, 6.012, 12.839], [8.65, 1.733, 12.138], [0.255, 5.366, 15.123], [6.231, 1.512, 11.78], [3.07, 10.011, 17.319], [4.918, 6.252, 18.358]]}, "structure_after_r2SCAN": {"cell_angstrom": [10.5, 10.5, 29.0], "elements": "O Si O O O O Si O O O Si O O Si O O Si Si Si O O Si O O O Si Si O Si O O O Si O O Si Si O O Si O Si O Si O O O O Si Si O O Si O O Si O O Si O O O O O O O Si O O O Si O O O Hf O O O O O Hf O O Hf O O Hf O O O Hf O O O Hf O O O Hf O Hf O O O O O O O O O O O Hf O O Hf Hf Hf O O Hf O O Hf Hf Hf Hf Hf Hf Hf O O O Hf Hf Hf O O O O O O Hf O Ca Ca O Ba O O Ba Ba O O Ba O O Ba Ba O", "tags": "0100100010110011011101001011001101001001100010000001001000010111011011111122122211121122122121122121112221121222221121222221212221111111211112121111111111111111", "positions_angstrom": [[7.891, 5.193, 6.183], [9.398, 1.704, 10.591], [6.822, 0.282, 7.913], [1.609, 0.13, 7.863], [1.912, 1.707, 10.075], [0.536, 1.276, 5.742], [8.693, 3.921, 6.847], [8.406, 7.182, 7.884], [4.697, 8.846, 11.666], [0.491, 7.145, 7.776], [8.954, 4.58, 9.954], [7.883, 1.741, 9.712], [2.058, 3.404, 5.233], [9.74, 7.282, 8.823], [9.632, 6.094, 9.986], [6.803, 8.887, 9.953], [4.563, 2.6, 8.121], [3.262, 1.138, 13.69], [3.286, 5.223, 11.402], [7.449, 4.706, 10.631], [5.439, 8.671, 7.616], [0.582, 9.326, 10.818], [3.94, 5.146, 5.094], [1.858, 6.798, 5.504], [3.0, 5.551, 9.852], [4.308, 0.776, 5.793], [6.147, 5.654, 10.75], [2.217, 9.626, 10.595], [6.03, 9.64, 8.766], [7.02, 7.79, 5.71], [7.216, 9.39, 12.52], [3.587, 1.378, 12.016], [7.302, 1.797, 8.179], [10.162, 8.612, 9.643], [4.41, 7.724, 5.348], [0.564, 7.515, 6.18], [6.368, 8.533, 11.527], [9.622, 7.086, 5.552], [4.414, 2.258, 5.044], [3.075, 2.386, 10.88], [10.342, 0.236, 11.094], [1.221, 1.483, 8.666], [6.127, 2.892, 8.219], [3.434, 6.524, 5.83], [4.916, 4.995, 11.607], [3.928, 3.719, 7.167], [5.436, 10.142, 5.436], [4.317, 1.161, 7.384], [8.194, 6.815, 6.304], [3.628, 3.622, 5.578], [8.135, 2.38, 6.895], [2.634, 6.195, 12.497], [0.884, 2.815, 6.162], [3.536, 6.479, 7.44], [10.161, 1.523, 9.046], [1.424, 10.497, 6.241], [8.848, 4.271, 8.408], [2.868, 0.084, 5.505], [5.616, 8.594, 5.999], [9.799, 3.453, 10.709], [0.703, 9.109, 5.923], [6.617, 6.931, 11.633], [2.654, 3.75, 11.675], [4.742, 10.319, 9.588], [10.112, 3.799, 6.074], [4.167, 2.705, 9.709], [3.971, 6.486, 8.953], [1.507, 2.741, 7.678], [5.513, 6.045, 9.296], [0.636, 8.373, 12.115], [3.754, 9.26, 10.365], [3.696, 7.959, 9.461], [5.579, 3.39, 17.877], [7.323, 8.491, 19.056], [10.951, 0.472, 21.85], [9.204, 9.856, 21.563], [11.1, 0.272, 19.778], [7.452, 9.534, 23.375], [9.202, 7.132, 21.371], [9.199, 1.883, 21.364], [7.419, 4.666, 17.946], [6.076, 0.608, 17.553], [0.974, 7.885, 14.68], [5.701, 8.386, 22.952], [9.065, 5.823, 17.724], [10.844, 2.857, 19.123], [2.2, 8.388, 22.956], [2.2, 4.61, 21.566], [6.292, 8.334, 16.432], [5.7, 9.857, 21.56], [9.2, 3.134, 22.95], [4.031, 7.553, 14.693], [9.202, 4.607, 21.564], [4.061, 8.381, 18.988], [9.016, 7.17, 19.161], [3.952, 1.841, 23.319], [3.956, 7.092, 23.328], [8.518, 3.108, 17.316], [7.451, 5.721, 21.854], [3.976, 1.02, 19.644], [10.858, 9.967, 18.032], [1.704, 0.77, 17.395], [5.699, 4.609, 21.564], [7.448, 7.093, 23.323], [7.45, 1.842, 23.317], [10.924, 6.598, 19.664], [2.299, 5.89, 17.653], [5.697, 7.134, 21.368], [3.972, 5.8, 19.7], [5.699, 1.883, 21.364], [10.947, 1.84, 23.322], [2.2, 9.858, 21.563], [3.95, 0.472, 21.848], [2.198, 7.136, 21.373], [4.748, 1.234, 14.288], [8.988, 2.11, 19.174], [9.202, 8.386, 22.954], [3.934, 4.719, 17.8], [3.95, 9.534, 23.376], [2.197, 1.885, 21.366], [5.699, 3.134, 22.949], [10.952, 9.532, 23.379], [10.948, 7.09, 23.332], [2.355, 7.159, 19.187], [10.95, 5.724, 21.857], [2.075, 1.806, 19.194], [2.199, 3.136, 22.952], [7.453, 0.47, 21.848], [3.95, 5.724, 21.856], [7.591, 9.76, 17.185], [1.647, 8.456, 17.819], [2.828, 3.13, 17.973], [7.47, 0.731, 19.769], [5.622, 6.542, 15.748], [5.708, 7.4, 19.323], [5.842, 1.812, 19.201], [7.45, 4.282, 23.377], [7.398, 5.956, 19.707], [9.44, 8.502, 17.587], [7.421, 3.313, 19.559], [4.232, 4.969, 15.824], [10.95, 4.281, 23.38], [2.497, 8.129, 13.587], [3.949, 4.282, 23.379], [0.488, 6.704, 16.542], [2.702, 4.444, 14.292], [7.947, 10.565, 15.452], [10.944, 3.012, 16.404], [9.226, 0.62, 17.76], [2.666, 10.117, 13.795], [6.601, 2.364, 15.594], [9.59, 10.222, 13.64], [2.23, 2.232, 14.234], [7.059, 5.224, 15.661], [10.101, 6.056, 13.039], [8.708, 1.678, 12.103], [0.686, 5.018, 14.888], [6.308, 1.281, 11.962], [3.899, 9.794, 16.679], [5.656, 6.087, 17.739]]}, "run_times": ["melt and quench of 2 cells with the learned potential PET-MAD, 64 runs (160 atoms): 2,040 to 4,809 s each on 4 vCPUs (AMD EPYC, Intel Xeon).", "r²SCAN relaxation, 128 runs (160 atoms): 93 to 1,182 s each on 16 vCPUs (AMD EPYC, Intel Xeon).", "HSE06 single point, 4 runs (160 atoms): 399 to 710 s each on 16 vCPUs (AMD EPYC, Intel Xeon)."]}